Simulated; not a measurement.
{"formula": "Ba2Au3Sn4Sb", "space_group": "P-4m2", "property": "electric field gradients and quadrupole couplings", "method": {"name": "r²SCAN", "program": "dft", "known_error": "These runs use's own PAW data, which differ from the ground state's."}, "notes": ["The gradients are for atoms at rest. Vzz is the tensor's principal value of largest size. A coupling is the size of eQVzz/h, for the isotope's tabulated quadrupole moment Q (Stone, IAEA, INDC(NDS)-0833, 2021). A site's number counts its element's sites in the structure's order.", "Spin–orbit coupling is left out, which can move the gradients at and beside Au, Sn and Sb. In our tests it moved some heavy elements' by next to nothing, and Bi's in Bi₂Se₃ by over half.", "The remaining notes are on the crystal's structure and ground state.", "r²SCAN puts grey tin, the reference for Sn, about 0.1 eV per atom too far below white tin, the metal (against the real difference in Mehl et al., arXiv:2010.07168). So a metal's formation energy can be about 0.1 eV too high for each Sn atom, as our fit to measured intermetallics also finds, with a wide scatter. That changes its energy above the hull only where elemental Sn is a competing phase."], "caution": "Some of these results are doubtful; see the notes after them.", "values": {"sites": {"Ba": {"Vzz_1e21_V_per_m2": -2.88, "asymmetry": 0.27, "isotope": "137Ba", "quadrupole_coupling_size_MHz": 16.4, "highest_NQR_line_MHz": 8.3}, "Au1": {"Vzz_1e21_V_per_m2": -13.8, "asymmetry": 0.0, "Vzz_axis": "along c", "isotope": "197Au", "quadrupole_coupling_size_MHz": 182, "highest_NQR_line_MHz": 91.2}, "Au2": {"Vzz_1e21_V_per_m2": -0.7, "asymmetry": 0.15, "Vzz_axis": "along c (towards a neighbouring Sn)", "isotope": "197Au", "quadrupole_coupling_size_MHz": 9.28, "highest_NQR_line_MHz": 4.65}, "Sn1": {"Vzz_1e21_V_per_m2": -12.5, "asymmetry": 0.0}, "Sn2": {"Vzz_1e21_V_per_m2": -15.0, "asymmetry": 0.0}, "Sn3": {"Vzz_1e21_V_per_m2": 16.5, "asymmetry": 0.07}, "Sb": {"Vzz_1e21_V_per_m2": -19.0, "asymmetry": 0.0, "isotope": "121Sb", "quadrupole_coupling_size_MHz": 250, "highest_NQR_line_MHz": 74.9}}}, "structure": {"cell": {"a": 4.996, "c": 11.101}, "sites": [["Ba", "2g", 0, 0.5, 0.2514], ["Au", "1a", 0, 0, 0], ["Au", "2g", 0, 0.5, 0.6185], ["Sn", "1c", 0.5, 0.5, 0.5], ["Sn", "1d", 0, 0, 0.5], ["Sn", "2g", 0, 0.5, 0.8633], ["Sb", "1b", 0.5, 0.5, 0]], "relaxed_in": "r²SCAN", "starting_structure": "a calculated one from the Alexandria database"}, "ground_state": {"method": "r²SCAN", "program": "dft", "energy_above_hull_meV_per_atom": 75, "magnetic_order": "none"}, "notes_on_the_results": {"notes": ["At Au2, a coarser mesh of k-points changes the gradient by 15%.", "By Löwdin's projections in the DFT code, Au1's d orbitals hold 9.70 electrons, and dxy + dx²−y² − (dxz + dyz)/2 − dz² is 0.00, with z along the axis of Vzz; Au2's d orbitals hold 9.61 electrons, and dxy + dx²−y² − (dxz + dyz)/2 − dz² is −0.01, with z along the axis of Vzz. These counts move charge from anions to cations, so they compare only between sites with like neighbours, and to about 0.03 electron. A positive imbalance makes Vzz more positive, but uneven p orbitals, which aren't counted, often outweigh it.", "The gradient at Au1 and Au2 is less sure than the known error says. Those of linear gold(I) were 11 to 38% too small, and those of square-planar gold(III) up to 1.9 mm/s off, most of all where the measured one is near zero.", "At Ba, Sn1, Sn2, Sn3 and Sb, a coarser mesh of k-points may change the gradient by up to a quarter, or by 0.04 × 10²¹ V/m² where it is small."]}, "run_times": {"this_property": ["r²SCAN single point with electric field gradients (10 atoms, 1,440 k-points): 4.5 min on 4 vCPUs (Intel Xeon).", "r²SCAN single point with electric field gradients on a coarser k-mesh as a check (10 atoms, 648 k-points): 1.7 min on 4 vCPUs (Intel Xeon).", "r²SCAN single point (10 atoms, 294 k-points): 86 s on 4 vCPUs (Intel Xeon).", "Together these used 31 vCPU-minutes."]}}